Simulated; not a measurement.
{"formula": "NiCu2P", "space_group": "R3m", "property": "plasma frequency and Fermi velocity", "method": {"name": "r²SCAN", "program": "The DFT code and BoltzTraP2 26.3.1", "known_error": "In our tests on 28 metals, its plasma frequencies missed the measured ones by 13% in the median and were mostly too high, most of all in the magnets Fe and FeSn, at 1.7 and 2.6 times the measured."}, "notes": ["BoltzTraP2 interpolated the bands from 489 irreducible k-points. The sums over the Fermi surface are at 300 K, without spin–orbit coupling. The plasma frequency is Drude's, unscreened. All electrons are taken to have one mean free path λ, which isn't calculated. Correlations that make electrons heavier are left out."], "values": {"plasma_frequency_eV": 5.25, "rms_fermi_velocity_1e5_m_per_s": 5.36, "resistivity_times_mean_free_path_1e-16_ohm_m2": 10.7, "lowest_plasma_frequency_eV": 2.85, "highest_plasma_frequency_eV": 6.1, "resistivity_times_mean_free_path_along_best_axis_1e-16_ohm_m2": 8.18, "resistivity_times_mean_free_path_along_worst_axis_1e-16_ohm_m2": 28.6}, "structure": {"cell": {"a": 3.795, "c": 11.585}, "sites": [["Ni", "3a", 0, 0, 0], ["Cu", "3a", 0, 0, 0.2197], ["Cu", "3a", 0, 0, 0.4465], ["P", "3a", 0, 0, 0.6518]], "relaxed_in": "r²SCAN", "starting_structure": "a calculated one from the Alexandria database"}, "ground_state": {"method": "r²SCAN", "program": "dft", "energy_above_hull_meV_per_atom": 106, "magnetic_order": "none"}, "notes_on_the_results": {"notes": ["The plasma frequency is 6.10 eV in the ab plane and 2.85 along c, with a root mean square of 5.25. On their own k-mesh, these sums have 0.44 states per eV and atom at the Fermi level.", "The resistivity times λ is 8.18 × 10⁻¹⁶ Ω m² in the ab plane and 28.6 along c, with a harmonic mean of 10.7."]}, "run_times": {"this_property": ["r²SCAN single point with band energies, 3 runs (4 atoms, 1,024 k-points): from 13 s (bands at 165 k-points) to 24 s (bands at 320 k-points) on 4 vCPUs (Intel Xeon), summing to 52 s.", "BoltzTraP2, band interpolation and Boltzmann transport, 2 runs (4 atoms, 4 bands): 10 s (165 irreducible k-points) and 13 s (489 irreducible k-points) on 4 vCPUs (AMD EPYC).", "Together these used 5.0 vCPU-minutes."]}}